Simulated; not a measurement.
{"formula": "Cu2ZrTe2S", "space_group": "C2/m", "property": "relaxed structure and formation energy", "method": {"name": "r²SCAN", "program": "dft", "known_error": "On compounds other than oxides and halides in our tests, it missed measured formation enthalpies by 0.06 eV per atom and volumes by 1.6% on average. Its competing phases and elements may have used any of our builds. Put on one zero, their energies agreed within 0.13 meV per atom in nine of ten, but about one magnetic run in fifty ended in another state."}, "notes": ["A learned potential took the relaxation's first steps, and DFT finished it. No distortion of lower symmetry was looked for, except any that an order of spins or orbitals brings, so the crystal may be unstable against one.", "The values with spin–orbit coupling rest on a further run, with no atom moved. All the others leave it out.", "The hull is built from a list of measured and predicted phases of these elements, in the same method. Most of those were relaxed by a learned potential and then loosely by DFT, which in a few left the potential's cell as it was.", "In our tests the cohesive energies of 22 transition metals missed by 0.4 eV per atom on average, and a compound carries its elements' errors in proportion.", "A label such as Cu1 counts that element's sites, in the structure's order.", "Our list of phases has no other structure of this formula, so none was compared.", "r²SCAN puts Cu's and Ag's filled d levels too high, so such a compound's gap is typically 0.6 to 1.1 eV too narrow, and can close."], "caution": "Some of these results are doubtful; see the notes after them.", "values": {"formation_energy_eV_per_atom": -0.732, "energy_above_hull_meV_per_atom": 40, "cohesive_energy_eV_per_atom": 4.23, "band_gap_eV": 0.0, "states_at_fermi_level_per_eV_per_atom": 0.03, "unenhanced_sommerfeld_coefficient_mJ_per_K2_per_mol_of_atoms": 0.08, "density_g_per_cm3": 5.8, "volume_Å3_per_atom": 24.1, "magnetic_order": "none", "formation_energy_with_spin_orbit_eV_per_atom": -0.727, "band_gap_with_spin_orbit_eV": 0.0, "states_at_fermi_level_with_spin_orbit_per_eV_per_atom": 0.04, "dimensions_of_bonding": 3, "is_polar": false, "nearest_neighbours_Å": {"Cu–S": 2.31, "Zr–S": 2.4, "Cu–Te": 2.56}, "neighbours": {"Cu1": "2 S at 2.36 Å (115° apart), 2 Te at 2.65 and 2.67 Å, 1 Cu at 2.66 Å and 2 Zr at 2.97 Å [CuS₂Te₂ tetrahedron, angles 100 to 120°]", "Cu2": "1 S at 2.31 Å, 3 Te (1 at 2.56 and 2 at 2.69 Å), 2 Cu at 2.61 Å and 1 Zr at 2.85 Å [CuSTe₃ tetrahedron, angles 95 to 121°]", "Zr": "1 S at 2.40 Å, 3 Cu (1 at 2.85 and 2 at 2.97 Å) and 5 Te (2 at 2.86, 2 at 3.06 and 1 at 3.14 Å) [ZrSTe₅ octahedron, angles 74 to 104°]", "Te1": "2 Cu at 2.65 and 2.67 Å and 2 Zr at 2.86 Å", "Te2": "3 Cu (1 at 2.56 and 2 at 2.69 Å) and 3 Zr (2 at 3.06 and 1 at 3.14 Å)", "S": "3 Cu (1 at 2.31 and 2 at 2.36 Å) and 1 Zr at 2.40 Å"}, "shortest_distances_of_other_pairs_Å": {"Zr–Zr": 3.98}, "lowest_mixture_of_other_formulas": [{"formula": "Cu2ZrTe3", "space_group": "C2/m", "share_of_atoms": 0.5, "formation_energy_eV_per_atom": -0.607, "structure_is_from": "the Materials Project"}, {"formula": "CuZr4S8", "space_group": "F-43m", "share_of_atoms": 0.271, "formation_energy_eV_per_atom": -1.664, "structure_is_from": "the Materials Project"}, {"formula": "Cu7Te4", "space_group": "P-3m1", "share_of_atoms": 0.229, "formation_energy_eV_per_atom": -0.081, "structure_is_from": "OQMD"}], "energy_above_that_mixture_meV_per_atom": 40}, "structure": {"cell": {"a": 20.598, "b": 3.982, "c": 7.281, "beta": 104.36}, "sites": [["Cu", "4i", 0.0543, 0, 0.144], ["Cu", "4i", 0.2869, 0, 0.5823], ["Zr", "4i", 0.3568, 0, 0.9723], ["Te", "4i", 0.0662, 0, 0.7876], ["Te", "4i", 0.2515, 0, 0.2193], ["S", "4i", 0.402, 0, 0.6985]], "relaxed_in": "r²SCAN", "before_relaxation": {"source": "a calculated one from the Open Quantum Materials Database", "space_group": "C2/m", "cell": {"a": 20.595, "b": 3.962, "c": 7.294, "beta": 102.43}, "sites": [["Cu", "4i", 0.0537, 0, 0.1521], ["Cu", "4i", 0.2889, 0, 0.5775], ["Zr", "4i", 0.3563, 0, 0.9627], ["Te", "4i", 0.07, 0, 0.7957], ["Te", "4i", 0.2516, 0, 0.2173], ["S", "4i", 0.4041, 0, 0.6871]]}}, "notes_on_the_results": {"notes": ["The states at the Fermi level are averaged over about 0.1 eV. Its bands overlap so little that this average may be what gives it most of them, so they and the Sommerfeld coefficient are only rough.", "Through its 2 Te and 2 S, Cu1 shares edges with 1 Cu and 2 Zr, and corners with 4 Cu (Cu–S–Cu 114 to 115°) and 2 Zr. Through its 3 Te and 1 S, Cu2 shares a face with 1 Zr, edges with 2 Cu, and corners with 4 Cu (Cu–S/Te–Cu 95 to 114°) and 7 Zr. Through its 5 Te and 1 S, Zr shares a face with 1 Cu, edges with 2 Cu and 4 Zr, and corners with 9 Cu.", "The formation energy is relative to fcc Cu, ω-Zr (lower in r²SCAN than its usual form), trigonal Te and orthorhombic S₈.", "No lower state came from starting with parallel spins.", "It has no gap, as the valence and conduction bands overlap, by at least 0.14 eV.", "With spin–orbit coupling it has no gap, as the valence and conduction bands overlap by at least 0.18 eV. Without it there is none, as they overlap by at least 0.14 eV. The two overlaps come from different k-points, so a change in them needn't all be the coupling's."]}, "run_times": {"relaxation_and_ground_state": ["The learned potential PET-MAD, first guess at the structure, which DFT may not use (12 atoms): 9 s on 4 vCPUs (Intel Xeon).", "r²SCAN single point, 2 runs (12 atoms): 18 s (36 k-points, spin-polarised) and 28 s (135 k-points, light settings) on 4 vCPUs (Intel Xeon).", "r²SCAN single point, 3 runs (12 atoms): from 9 s (135 k-points, spin-polarised, light settings) to 21 s (405 k-points) on 16 vCPUs, summing to 50 s.", "r²SCAN relaxation (12 atoms, 150 k-points, 5 steps): 16 s on 16 vCPUs (AMD EPYC).", "r²SCAN single point with band energies, 2 runs (12 atoms, 160 k-points): 12 s (bands at 21 k-points) and 54 s (bands at 240 k-points) on 16 vCPUs (Intel Xeon).", "r²SCAN single point with density of states (12 atoms, 80 k-points, 640-point k-mesh for the density of states): 15 s on 16 vCPUs (AMD EPYC).", "r²SCAN+SOC single point with density of states (12 atoms, 80 k-points, 640-point k-mesh for the density of states): 65 s on 16 vCPUs (Intel Xeon).", "r²SCAN+SOC single point with band energies (12 atoms, 80 k-points, bands at 9 k-points): 46 s on 16 vCPUs (Intel Xeon).", "Together these used 72 vCPU-minutes."]}}